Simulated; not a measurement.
{"formula": "Co2VSn", "space_group": "Fm-3m", "property": "a calculation that gave no result", "of": {"calculation": "quasi-harmonic phonons", "settings": {"functional": "r2SCAN", "axes": false}}, "method": {"name": "quasi-harmonic phonons, for the crystal as relaxed in r²SCAN", "program": "dft"}, "notes": ["The remaining notes are on the crystal's structure and ground state.", "r²SCAN can give a metal moments that are too large, or that the real one lacks, and can choose the wrong order."], "structure": {"cell": {"a": 5.975}, "sites": [["Co", "8c", 0.25, 0.25, 0.25], ["V", "4a", 0, 0, 0], ["Sn", "4b", 0.5, 0.5, 0.5]], "relaxed_in": "r²SCAN", "starting_structure": "a measured one from the Crystallography Open Database"}, "ground_state": {"method": "r²SCAN", "program": "dft", "energy_above_hull_meV_per_atom": 0, "magnetic_order": "ferromagnetic"}, "notes_on_the_results": {"notes": ["The expansion isn't settled, since the crystal is unstable near the volume that zero-point motion gives it, with an imaginary mode of 311i cm⁻¹ at W, which has 78% of its kinetic energy on Co. In a magnet that may only mean that small shifts of the atoms put the electrons in another state, or in a metal that the functional overstates the moments."]}, "run_times": {"this_calculation": ["The learned potential PET-OMat, relaxation, and quasi-harmonic phonons in supercells (4-atom unit cell): 36 s on 4 vCPUs (AMD EPYC).", "r²SCAN single point, 6 runs (4 atoms, 14×14×14 k-mesh, spin-polarised): 19 to 22 s each on 4 vCPUs (AMD EPYC), summing to 2.0 min.", "r²SCAN single point, 10 runs (16 atoms, spin-polarised): from 80 s to 2.3 min (both of those: 128 k-points) on 16 vCPUs, summing to 18 min.", "Together these used 5.1 vCPU-hours."]}}